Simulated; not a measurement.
{"material": "amorphous Si₂₉Sb₉Sn₈Te₅₄", "family": "selector and phase-change alloys", "design": {"base": "Te", "second": "Si", "second_percent": 29, "third": "Sn", "third_percent": 8, "fourth": "Sb", "fourth_percent": 9}, "nominal_atomic_percent": {"Sb": 9.0, "Si": 29.0, "Sn": 8.0, "Te": 54.0}, "method": "One cell of this glass, which learned potentials quenched from the melt and DFT then relaxed. One cell's values scatter about the glass's. The melts were cooled under a load, which was chosen to bring six trial glasses near their measured densities. So fast a quench leaves more disorder than a real glass has, and the composition may really crystallise or unmix. VASP then calculated the cells in r²SCAN+rVV10 at one k-point, without spin. A cell counts as relaxed if no force is over 0.15 eV/Å. A learned potential proposes how the ions follow a strain or a field, and directions in which it slides are pinned. That can leave one cell's modulus a fifth too high. The moduli are Voigt's averages, an upper bound. Neighbours are counted within 0.4 Å of the sum of their covalent radii but not across four-membered rings, and their means are over the atoms. The mean bond length averages each kind of bond's median. The formation energy is from the elements' crystals and molecules, whose runs had their own cutoff and k-meshes, with no correction. The electrons' responses are plain r²SCAN's. The spectrum is of independent electrons on a finer mesh, with the empty bands raised by HSE06's shift. Tauc's line is fitted where α is 100,000 to 400,000 per cm. The index is at 1550 nm, from that spectrum alone. The index leaves out the defects' absorption, below the Tauc gap or under 0.25 eV in r²SCAN. A nearly gapless cell's index can be a fifth from the others'.", "check_against_measurements": {"summary": "Against measurements on chalcogenide films and glasses, this method's mean error, and its root-mean-square error in a change, were: density 3% low and 4% (32 cases, and 1 with no value); Young's modulus 14% low and 20% (32 cases); index 7% high and 11% (18 cases); dielectric constant κ 4% high and 24% (8 cases, and 2 with no value); Tauc gap 22% low and 29% (27 cases). Over amorphous materials of all sorts, they were 1% high and 2% for 50 bond lengths, and 1% high and 13% for 53 coordination numbers. Between like materials the Tauc gap did no better than predicting no change. There were too few cases to judge dielectric constant κ. No formation energy or thermal conductivity was compared.", "properties": {"density": {"bar": "met", "least_change_taken_as_resolved": "10%"}, "Young's modulus": {"bar": "missed, with an error in a change of 20%, against a bar of 13% and 44% for predicting no change", "least_change_taken_as_resolved": "22%"}, "refractive index": {"bar": "missed, with an error in a change of 11%, against a bar of 3.5% and 22% for predicting no change", "least_change_taken_as_resolved": "13%"}, "mean bond length": {"bar": "missed, with an error in a change of 2.7% among films, against a bar of 2% and 22% for predicting no change", "least_change_taken_as_resolved": "4%"}, "mean coordination number": {"bar": "missed, with an error in a change of 13% (15% among films), against a bar of 10% and 69% for predicting no change", "least_change_taken_as_resolved": "17%"}}, "failed": {"Tauc gap, between like materials": "an error in a change of 29%, against a bar of 9% and 24% for predicting no change"}}, "atoms_in_the_cell": {"Sb": 10, "Si": 29, "Sn": 8, "Te": 54}, "density_g_per_cm3": 4.764, "youngs_modulus_gpa": 19.167, "mean_coordination": 2.792, "mean_bond_length_angstrom": 2.632, "formation_energy_ev_per_atom": 0.005, "bulk_modulus_gpa": 16.043, "shear_modulus_gpa": 7.367, "failures": [], "structure_from_the_learned_potential": {"cubic_cell_side_angstrom": 14.971, "positions_angstrom": {"Sb": [[0.332, 5.217, 12.068], [8.16, 7.762, 0.225], [2.174, 12.243, 11.844], [5.443, 14.065, 4.779], [13.161, 11.792, 4.768], [12.399, 2.028, 1.14], [6.78, 2.474, 9.896], [0.222, 8.072, 11.511], [10.778, 7.602, 1.636], [8.695, 10.51, 0.99]], "Si": [[5.785, 1.147, 3.242], [13.272, 4.186, 4.082], [12.816, 4.34, 11.979], [13.628, 1.092, 13.927], [1.149, 0.127, 1.095], [9.436, 5.654, 11.48], [1.144, 6.741, 2.638], [12.506, 2.0, 12.069], [14.219, 0.591, 4.553], [7.093, 1.875, 7.341], [14.45, 3.263, 2.26], [5.342, 9.034, 9.095], [8.267, 9.084, 5.324], [14.048, 6.224, 4.85], [5.125, 10.094, 7.058], [12.894, 14.922, 2.71], [8.534, 9.29, 11.061], [6.807, 9.977, 12.5], [10.185, 1.887, 12.568], [9.504, 4.059, 13.196], [13.401, 13.753, 14.13], [14.275, 13.644, 1.326], [13.079, 9.046, 7.43], [3.056, 0.957, 9.445], [7.484, 8.055, 9.332], [3.199, 14.044, 1.275], [2.995, 3.247, 9.999], [6.361, 8.797, 3.978], [4.898, 2.389, 6.63]], "Sn": [[12.332, 11.839, 9.614], [7.737, 4.247, 3.583], [1.696, 10.345, 9.03], [10.845, 2.117, 8.533], [7.231, 12.768, 9.004], [10.183, 1.868, 5.107], [1.169, 9.836, 14.892], [6.017, 2.171, 13.004]], "Te": [[11.411, 9.978, 0.203], [3.537, 11.973, 7.412], [6.411, 6.884, 2.375], [14.401, 11.923, 12.642], [1.145, 1.552, 14.001], [5.523, 8.163, 13.618], [14.061, 7.896, 14.04], [10.15, 7.896, 12.462], [7.502, 4.219, 14.658], [11.063, 13.56, 3.704], [7.197, 5.761, 10.398], [12.95, 0.803, 9.921], [8.449, 14.828, 6.816], [4.5, 8.192, 5.548], [4.557, 4.325, 8.24], [14.658, 13.736, 6.195], [2.919, 0.854, 6.895], [12.59, 8.924, 9.89], [7.308, 11.231, 6.374], [11.679, 4.962, 14.195], [8.265, 1.352, 2.813], [12.5, 6.686, 6.738], [5.68, 10.68, 2.417], [5.319, 11.034, 10.708], [1.565, 5.854, 5.004], [2.818, 8.984, 12.626], [9.104, 0.798, 10.53], [3.019, 13.205, 3.646], [1.248, 1.618, 3.255], [2.849, 8.268, 1.732], [10.302, 9.422, 3.866], [8.758, 7.478, 7.199], [9.519, 11.567, 10.515], [4.823, 3.338, 4.237], [11.326, 10.86, 6.959], [4.786, 1.05, 0.91], [0.04, 11.478, 2.268], [3.839, 3.961, 12.256], [8.365, 3.88, 6.5], [0.961, 4.831, 0.965], [13.628, 2.569, 6.033], [7.44, 11.959, 13.85], [3.183, 7.782, 9.12], [5.22, 0.064, 10.354], [1.211, 14.526, 10.32], [0.73, 4.182, 9.456], [7.246, 12.952, 2.889], [10.879, 4.476, 3.387], [13.902, 7.957, 3.042], [9.595, 0.4, 14.521], [0.289, 9.774, 6.484], [11.357, 4.966, 9.932], [10.991, 13.151, 13.609], [3.495, 12.222, 14.552]]}}, "structure_relaxed_by_dft": {"cubic_cell_side_angstrom": 15.097, "positions_angstrom": {"Sb": [[0.233, 4.874, 12.204], [8.488, 7.764, 15.064], [1.793, 11.752, 13.162], [5.731, 14.201, 4.603], [13.568, 12.044, 4.929], [12.205, 2.307, 1.569], [6.93, 2.034, 10.128], [15.095, 7.586, 11.341], [11.046, 7.899, 1.396], [8.67, 10.571, 0.593]], "Si": [[5.95, 1.439, 3.401], [13.143, 4.631, 4.516], [12.818, 4.181, 12.086], [13.371, 1.305, 14.514], [0.968, 0.436, 1.359], [9.536, 5.608, 11.178], [0.899, 6.996, 2.8], [12.44, 1.933, 12.478], [14.174, 0.914, 4.852], [7.275, 1.63, 7.559], [14.237, 3.628, 2.643], [5.345, 8.838, 8.706], [8.489, 9.056, 4.932], [14.215, 6.542, 5.33], [5.367, 9.968, 6.693], [12.864, 0.192, 3.049], [8.588, 9.246, 10.638], [6.849, 9.744, 12.21], [10.104, 1.893, 12.67], [9.413, 4.128, 13.02], [13.198, 14.103, 14.801], [14.316, 14.006, 1.741], [13.598, 9.589, 7.747], [3.125, 0.438, 9.545], [7.55, 7.972, 8.921], [3.105, 14.611, 1.401], [3.004, 2.713, 10.262], [6.616, 8.71, 3.566], [5.064, 2.205, 6.901]], "Sn": [[11.867, 12.579, 9.033], [7.956, 4.78, 4.58], [2.021, 10.752, 8.992], [11.338, 1.571, 8.78], [6.744, 12.63, 8.812], [10.222, 1.435, 5.268], [1.636, 9.132, 14.453], [6.05, 1.746, 13.374]], "Te": [[11.293, 10.1, 14.701], [3.942, 11.997, 7.042], [6.809, 6.716, 2.027], [14.217, 12.655, 13.028], [0.754, 1.744, 14.33], [5.661, 8.042, 13.513], [14.141, 8.231, 13.904], [10.54, 7.89, 11.559], [7.373, 4.195, 14.442], [11.081, 13.757, 3.884], [7.259, 5.826, 10.218], [13.35, 0.588, 10.6], [8.538, 14.699, 6.8], [4.808, 8.018, 5.184], [4.622, 3.946, 8.659], [14.748, 14.18, 6.448], [3.156, 0.587, 7.01], [13.658, 10.495, 10.099], [7.555, 11.109, 6.064], [11.537, 5.056, 14.136], [8.324, 2.196, 3.008], [13.428, 7.043, 7.673], [5.661, 10.744, 2.281], [5.164, 10.716, 10.493], [1.569, 5.975, 5.027], [2.793, 7.919, 12.182], [9.322, 0.477, 10.709], [3.146, 13.581, 3.676], [1.033, 2.003, 3.504], [2.723, 8.455, 1.885], [10.473, 9.759, 3.557], [8.946, 7.365, 6.809], [9.343, 11.636, 10.276], [4.876, 3.402, 4.691], [11.501, 10.682, 6.862], [4.642, 1.563, 1.18], [0.114, 11.804, 2.429], [3.81, 3.443, 12.513], [8.809, 3.567, 7.186], [0.295, 5.212, 1.075], [13.592, 2.894, 6.343], [7.352, 11.837, 13.522], [3.141, 7.739, 8.557], [5.334, 14.797, 10.63], [1.548, 13.785, 10.153], [0.825, 3.846, 9.653], [7.301, 12.953, 2.55], [10.857, 5.293, 3.735], [13.936, 8.298, 3.542], [9.4, 0.775, 14.819], [0.529, 10.312, 6.414], [11.504, 4.475, 9.85], [10.76, 13.444, 14.438], [3.754, 13.333, 14.435]]}}, "run_times": ["melt and quench on a learned NEP in LAMMPS, and an anneal on PET-MAD-S 1.6, 6 runs (96 to 101 atoms): 1,202 to 1,680 s each on 4 vCPUs (AMD EPYC).", "r²SCAN+rVV10 relaxation in VASP, 6 runs (96 to 101 atoms): 571 to 3,922 s each on 16 vCPUs (AMD EPYC, Intel Xeon).", "r²SCAN response to a field in VASP, with no result: 129 s on 16 vCPUs (AMD EPYC).", "r²SCAN+rVV10 elastic constants in VASP, 6 runs (96 to 101 atoms): 795 to 1,534 s each on 16 vCPUs (AMD EPYC, Intel Xeon).", "HSE06 levels in VASP, 4 runs (96 to 101 atoms): 132 to 282 s each on 16 vCPUs (AMD EPYC, Intel Xeon).", "r²SCAN optical spectrum in VASP, 4 runs (96 to 101 atoms): 379 to 1,152 s each on 16 vCPUs (AMD EPYC, Intel Xeon).", "r²SCAN response to a field in VASP, 3 runs (99 to 101 atoms): 1,635 to 3,170 s each on 16 vCPUs (AMD EPYC, Intel Xeon).", "r²SCAN+rVV10 force constants in VASP, 3 runs (99 to 101 atoms): 632 to 951 s each on 16 vCPUs (AMD EPYC)."]}